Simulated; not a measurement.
{"formula": "Ga2Se3", "space_group": "Cc", "property": "phonon spectrum", "method": {"name": "harmonic phonons by finite displacements in r²SCAN", "program": "Our DFT code for the forces and phonopy 4.13 for the dynamical matrices, with our own scripts for the force constants, their interpolation and the sums", "known_error": "In our tests of r²SCAN on insulators without moments, the highest optical frequency at Γ, without any longitudinal shift, was typically 1.3% from the measured one (91 crystals) and the entropy at 298 K 1.2% (62), with nine in ten within about 6 and 4%, but one soft polar mode was 30% too low. Those tests had phonopy's usual interpolation, and not this one, which hasn't been tested against measurement. It's least sure for the softest sound waves, which it can make too stiff or too soft, and so for the displacements, above all in layers, chains or molecules."}, "notes": ["The force constants are from frozen waves at 6 distinct wavevectors, on a superlattice that is at least 13 Å across.", "The LO–TO splitting is from Born charges and ε∞ found by perturbation theory in our DFT code with r²SCAN.", "The optical frequencies at Γ are without the shift of the longitudinal modes.", "The sums over the modes are given whether or not the crystal survives to each temperature, and leave out anharmonicity and thermal expansion.", "An instability between the calculated wavevectors could be missed, as could a weak one to a uniform strain.", "The Debye temperature is that of a Debye spectrum with the same mean frequency, and can lie far from the usual one, which rests on the sound waves.", "Wavevectors q are in the reciprocal axes of the conventional cell. After ≡ comes the shortest equivalent one.", "The remaining notes are on the crystal's structure and ground state.", "The gap in r²SCAN is typically 20 to 30% too narrow, by our tests."], "caution": "The crystal's structure or ground state is in some doubt; see the notes after the results.", "structure": {"cell": {"a": 6.727, "b": 11.829, "c": 6.696, "beta": 108.6}, "sites": [["Ga", "4a", 0, 0.085, 0], ["Ga", "4a", 0.032, 0.2514, 0.5036], ["Se", "4a", 0.1342, 0.4146, 0.3631], ["Se", "4a", 0.145, 0.2565, 0.8898], ["Se", "4a", 0.1617, 0.0782, 0.3849]], "relaxed_in": "r²SCAN", "starting_structure": "a measured one from the Crystallography Open Database"}, "values": {"has_imaginary_modes": false, "highest_frequency_cm-1": 298, "optical_frequencies_at_gamma_cm-1": [55, 57, 66, 80, 87, 94, 103, 104, 115, 118, 125, 149, 189, 193, 193, 212, 214, 215, 219, 220, 227, 229, 236, 268, 270, 280, 284], "highest_longitudinal_frequency_at_gamma_cm-1": 298, "frequencies_at_zone_boundary_cm-1": {"q = (1, 0, 0) ≡ (0, 1, 0)": [40, 47, 52, 61, 66, 69, 77, 84, 89, 93, 99, 100, 113, 119, 157, 184, 190, 199, 212, 214, 214, 220, 222, 231, 237, 245, 273, 283, 284, 289], "q = (1/2, 1/2, 0)": [40, 48, 60, 66, 75, 76, 78, 82, 90, 97, 102, 108, 113, 115, 156, 168, 185, 191, 211, 215, 218, 223, 225, 231, 234, 241, 270, 279, 286, 296], "q = (0, 0, 1/2)": [42, 42, 49, 49, 70, 70, 86, 86, 97, 97, 110, 110, 122, 122, 153, 153, 196, 196, 213, 213, 218, 218, 227, 227, 245, 245, 271, 271, 284, 284], "q = (1/2, 1/2, 1/2)": [53, 54, 58, 64, 68, 71, 74, 82, 88, 89, 95, 105, 111, 122, 160, 172, 190, 197, 212, 214, 214, 216, 225, 235, 236, 249, 274, 282, 285, 291], "q = (1, 0, 1/2) ≡ (0, 1, 1/2)": [56, 56, 67, 67, 76, 76, 78, 78, 95, 95, 99, 99, 113, 113, 168, 168, 179, 179, 212, 212, 218, 218, 235, 235, 241, 241, 273, 273, 289, 289]}, "dispersion_cm-1": {"(ζ, 0, 0)": {"ζ = 0": [0, 0, 0, 55, 57, 66, 80, 88, 94, 103, 104, 115, 118, 125, 149, 189, 193, 193, 212, 215, 219, 219, 227, 228, 229, 236, 268, 279, 280, 298], "ζ = 1/2*": [42, 45, 60, 65, 70, 74, 81, 84, 91, 95, 101, 107, 113, 118, 158, 167, 186, 191, 212, 214, 221, 222, 226, 229, 234, 239, 272, 278, 285, 295], "ζ = 1": [40, 47, 52, 61, 66, 69, 77, 84, 89, 93, 99, 100, 113, 119, 157, 184, 190, 199, 212, 214, 214, 220, 222, 231, 237, 245, 273, 283, 284, 289]}, "(0, ζ, 0)": {"ζ = 0": [0, 0, 0, 55, 57, 67, 80, 87, 94, 104, 104, 115, 118, 126, 149, 190, 193, 193, 212, 214, 216, 219, 220, 227, 236, 246, 270, 280, 284, 285], "ζ = 1/2*": [24, 37, 43, 57, 65, 67, 77, 81, 92, 97, 102, 109, 117, 120, 155, 187, 189, 198, 212, 214, 215, 221, 221, 230, 238, 244, 271, 281, 284, 286], "ζ = 1": [40, 47, 52, 61, 66, 69, 77, 84, 89, 93, 99, 100, 113, 119, 157, 184, 190, 199, 212, 214, 214, 220, 222, 231, 237, 245, 273, 283, 284, 289]}, "(0, 0, ζ)": {"ζ = 0": [0, 0, 0, 55, 59, 66, 84, 87, 94, 103, 104, 115, 118, 125, 150, 189, 193, 193, 212, 215, 219, 220, 227, 229, 234, 247, 268, 270, 280, 289], "ζ = 1/4*": [24, 27, 53, 53, 59, 67, 80, 89, 91, 102, 107, 112, 118, 126, 149, 175, 193, 195, 212, 214, 219, 220, 226, 230, 237, 247, 269, 271, 281, 288], "ζ = 1/2": [42, 42, 49, 49, 70, 70, 86, 86, 97, 97, 110, 110, 122, 122, 153, 153, 196, 196, 213, 213, 218, 218, 227, 227, 245, 245, 271, 271, 284, 284]}}, "density_of_states": {"bin_width_cm-1": 20, "percent_of_modes": [0, 2, 8, 13, 12, 10, 2, 2, 4, 7, 12, 12, 3, 6, 8]}, "mean_frequency_cm-1": 159, "mean_frequency_by_element_cm-1": {"Ga": 174, "Se": 149}, "debye_temperature_of_the_mean_frequency_K": 305, "widest_gap_cm-1": 20, "branch_groups": [{"branches": 14, "range_cm-1": [0, 128], "kinetic_energy_percent": {"Se": 64, "Ga": 36}}, {"branches": 4, "range_cm-1": [148, 199], "kinetic_energy_percent": {"Se": 87, "Ga": 13}}, {"branches": 8, "range_cm-1": [211, 249], "kinetic_energy_percent": {"Ga": 50, "Se": 50}}, {"branches": 4, "range_cm-1": [268, 298], "kinetic_energy_percent": {"Ga": 59, "Se": 41}}], "zero_point_energy_meV_per_atom": 29.6, "vibrational_free_energy_meV_per_atom": {"50 K": 29, "100 K": 24, "200 K": 2, "298 K": -30, "600 K": -173, "1000 K": -421}, "vibrational_entropy_J_per_K_mol_atoms": {"50 K": 5.0, "100 K": 13.6, "200 K": 27.1, "298 K": 36.2, "600 K": 53.1, "1000 K": 65.7}, "isochoric_heat_capacity_J_per_K_mol_atoms": {"50 K": 8.6, "100 K": 16.3, "200 K": 22.0, "298 K": 23.5, "600 K": 24.6, "1000 K": 24.8}, "isochoric_specific_heat_at_298_K_J_per_g_K": 0.312, "mean_on_site_force_constant_N_per_m": {"Ga": 153, "Se": 130}, "rms_displacement_along_one_axis_at_298_K_Å": {"Ga": 0.105, "Se": 0.107}, "rms_displacement_along_one_axis_at_0_K_Å": {"Ga": 0.045, "Se": 0.045}, "rms_displacement_by_axis_at_298_K_Å": {"Ga": {"a": 0.106, "b": 0.107, "c": 0.102}, "Se": {"a": 0.105, "b": 0.107, "c": 0.111}}}, "measured": ["Measured on Ga2Se3 (cubic zinc blende with disordered cation vacancies, F-43m): heat capacity 120.6 J/(mol K), or 24.12 J/(K·mol of atoms) (powder, 298 K, Tian-Calvet and relaxation calorimetry).", "Measured on Ga2Se3 (α, F-43m): heat capacity 116.3 J/(mol K) (298 K).", "Measured on Ga2Se3 (cubic zinc blende with disordered cation vacancies, F-43m): heat capacity 120.6 J/(mol K) (powder, 298 K, Tian-Calvet and relaxation calorimetry).", "Measured on Ga2Se3 (cubic zinc blende with disordered cation vacancies, F-43m): standard entropy 183.2 J/(mol K) (powder, 298 K, integration of measured heat capacity).", "Measured on Ga2Se3 (α, F-43m): standard entropy 180 J/(mol K) (298 K).", "Measured on Ga2Se3 (cubic zinc blende with disordered cation vacancies, F-43m): standard entropy 36.64 J/(K·mol of atoms) (powder, 298 K, integration of measured heat capacity)."], "ground_state": {"method": "r²SCAN", "program": "our DFT code", "energy_above_hull_meV_per_atom": 0, "magnetic_order": "none"}, "notes_on_the_results": {"notes": ["For the interpolation, each force constant, apart from the dipoles' part, which is summed by Ewald's method, is shared among its pair's periodic images, with weights that fall as the seventh power of their distance, and the shares are then adjusted to meet Born and Huang's conditions of rotational invariance and zero stress. That leaves the modes at the superlattice's own wavevectors as they were calculated.", "The zone's boundary is listed only where a wave doubles the cell. The softest mode there has 58% of its kinetic energy on Se and 42% on Ga.", "The dispersion's lines are in the reciprocal axes of the conventional cell, and run from Γ up to the wave that doubles the primitive cell. A point with * is interpolated, which is least sure for the lowest branches, and can make a real mode imaginary, or an imaginary one real. At ζ = 0 the longitudinal modes have their shift for that direction.", "The remaining notes are on the crystal's structure and ground state.", "Only estimates put some other structures of this formula higher, so one may still be lower. They rest partly on a stored DFT result in VASP's r²SCAN, shifted by a fit to the scale of our DFT code's r²SCAN, and partly on a structure that a learned potential relaxed, and DFT didn't."]}, "run_times": {"this_property": ["Our DFT code, r²SCAN single point (10 atoms, 128 k-points): 29 s on 4 vCPUs (AMD EPYC).", "Our DFT code, r²SCAN single point, 137 runs: from 11 s (10 atoms, 128 k-points) to 49 s (20 atoms, 64 k-points) on 16 vCPUs (AMD EPYC), summing to 69 min.", "Our DFT code, r²SCAN DFPT permittivity and Born charges with their ground state (10 atoms, 4×4×4 k-mesh, 6×6×6 k-mesh for the density and further k-points of its own for the field's response): 11 min on 4 vCPUs (Intel Xeon Platinum 8175M).", "phonopy, phonon spectrum and thermal properties from given force constants (10 atoms): 4 s on 4 vCPUs (Intel Xeon).", "phonopy, phonon spectrum and thermal properties from given force constants (10 atoms): 16 s on 1 vCPU (Intel Xeon).", "phonopy, phonon density of states from given force constants (10 atoms): 6 s on 1 vCPU (Intel Xeon).", "phonopy, phonon dispersion from given force constants (10 atoms): 1 s on 1 vCPU (Intel Xeon).", "Together these used 19 vCPU-hours."]}}